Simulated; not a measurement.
{"formula": "Zr2CuZn", "space_group": "P4/mmm", "property": "optical response and colour of a metal", "method": {"name": "r²SCAN", "program": "dft", "known_error": "In our tests on 21 metals, its reflectance near 633 nm missed the measured one by 4 percentage points in the median, but by 19 to 28 in copper, TiN and AuAl₂, and in an earlier test by 38 in VN."}, "notes": ["The spectrum is that of independent particles, without local fields or spin–orbit coupling. The free electrons' damping isn't calculated, but taken as 0.1 eV. The transitions between bands are smeared by 0.1 eV, and their lifetimes, which would smooth peaks and dips, are left out.", "A reflectance is a flat surface's at normal incidence, and the colour is that of its mirror reflection in daylight. They and ε are means over polarisations. The film is free-standing and has that mean ε, and the sunlight is AM1.5G. The sphere is far smaller than the wavelength, and a value for a range is a mean over photon energy.", "r²SCAN puts the filled d bands of Cu too high, so any transitions from them begin too low, in a true metal by some tenths of an eV.", "The lowest plasmon is taken as the first energy at which ε₁ rises through zero with an ε₂ under 2, or under 5 if that zero is sharp. The strongest peak of energy loss can lie far higher. Over 8 eV ε₁ often grazes zero, so the plasmon can be many eV wide, and another zero could have counted. Its energy hasn't been tested against measurement."], "structure": {"cell": {"a": 3.255, "c": 6.715}, "sites": [["Zr", "2g", 0, 0, 0.2448], ["Cu", "1c", 0.5, 0.5, 0], ["Zn", "1d", 0.5, 0.5, 0.5]], "relaxed_in": "r²SCAN", "starting_structure": "a calculated one from the Alexandria database"}, "values": {"unscreened_plasma_energy_of_free_electrons_eV": 3.85, "polarisation_of_plasmon_and_onset": "none, as they are those of the mean ε", "lowest_plasmon_eV": 14.64, "interband_onset_eV": null, "reflectance_percent": {"450 nm": 47, "550 nm": 54, "633 nm": 57, "650 nm": 57}, "permittivity_at_633_nm": {"ε1": -1.9, "ε2": 21}, "interband_ε2": {"0.5 eV": 36, "0.75 eV": 36, "1 eV": 35, "1.25 eV": 29, "1.5 eV": 24, "2 eV": 21, "3 eV": 13, "5 eV": 8.6}, "plasmonic_quality_−ε1/ε2_at_633_nm": 0.09, "colour_CIELAB": {"L*": 79, "a*": -1, "b*": 7, "C*": 7}, "sunlight_absorbed_by_an_opaque_piece_percent": 43, "daylight_through_a_10_nm_film_percent": 25, "width_of_hyperbolic_range_eV": 0.0, "absorption_of_a_small_sphere_in_water_um2_per_um3": {"400 to 700 nm": 17, "700 to 1350 nm": 5.0}, "mean_interband_ε2_from_800_to_2500_nm": 32}, "ground_state": {"method": "r²SCAN", "program": "dft", "energy_above_hull_meV_per_atom": 46, "magnetic_order": "none"}, "notes_on_the_results": {"notes": ["The free electrons' plasma energy is 3.85 eV (3.8 across c and 3.9 along c). The mean ε₁ first rises through zero at 0.78 eV, but with an ε₂ of 38 that is too damped to count as a plasmon. The lowest zero that is sharp, or has little loss, is the plasmon at 14.64 eV.", "The mean ε₂ of the transitions between bands is already over 1 at 0.3 eV, the lowest energy that is looked at, so no onset is given. A clear window, in which it stays under 1 just above the plasmon, is looked for only where the plasmon lies under 5 eV.", "The absorption of a small sphere of it in water has no strong, clear peak between 0.5 and 5 eV, but rises to 56 μm² per μm³ by 5 eV. The sphere's plasmon needs ε₁ near −3.5 and a small ε₂.", "From 1.14 eV to 1.46 eV, ε₁ is negative for one polarisation and positive for another, and that is the widest of several such stretches. But to count as hyperbolic it has to be larger in size than ε₂ in both, and no such range is 0.05 eV wide. Within that stretch it comes nearest at 1.32 eV, where ε is −3.1 + 28i across c and 4.7 + 26i along c."]}, "run_times": {"this_property": ["r²SCAN single point with independent-particle optics (4 atoms, 800 k-points, 400-point k-mesh for the optics, 60 bands, k·p interpolation between the k-points): 28 s on 4 vCPUs (AMD EPYC)."]}}